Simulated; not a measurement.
{"formula": "MgZn6V12O24", "space_group": "P1", "property": "refractive index and optical absorption", "method": {"name": "r²SCAN+U by independent particles, moved to HSE06's gap, without excitons, local fields, phonons or spin–orbit coupling", "program": "dft", "known_error": "We have no test on magnets, and in our tests on 54 other crystals with direct gaps over 1.2 eV, it missed the refractive index measured below the gap by 3% on average."}, "notes": ["In a magnet one shift for all transitions is crude, and those within an ion's own shell, which colour many such crystals, are missing.", "HSE06 can hold up moments and open a false gap in a compound that is really a metal, as many with one d electron or a mixed valence are.", "The onsets share the error of HSE06's gap. In our tests on seven magnetic oxides of Ti or V, HSE06's gap was 0.9 to 2.2 eV wider than the measured one.", "The remaining notes are on the crystal's structure and ground state.", "In our tests on oxides, the gap in r²SCAN with a U missed measured ones by 0.5 eV on average, and was about as often too wide as too narrow.", "r²SCAN+U can choose the wrong magnetic order, or give one to a crystal that really has none."], "caution": "The crystal's structure or ground state is in some doubt; see the notes after the results.", "structure": {"cell": {"a": 5.9, "b": 5.975, "c": 15.02, "alpha": 95.22, "beta": 89.67, "gamma": 119.72}, "sites": [["Mg", "1a", -0.0469, -0.0853, 0.0142], ["Zn", "1a", 0.219, 0.4445, 0.705], ["Zn", "1a", 0.4936, 0.003, 0.3714], ["Zn", "1a", 0.5365, 0.0867, 0.6203], ["Zn", "1a", 0.5913, 0.1885, 0.9759], ["Zn", "1a", 0.7901, 0.5831, 0.1373], ["Zn", "1a", 0.8114, 0.6455, 0.306], ["V", "1a", 0.0158, 0.0476, 0.4983], ["V", "1a", 0.0198, 0.5441, 0.4998], ["V", "1a", 0.1553, 0.3276, 0.3327], ["V", "1a", 0.2407, 0.9865, 0.8222], ["V", "1a", 0.2659, 0.542, 0.9791], ["V", "1a", 0.289, 0.103, 0.1698], ["V", "1a", 0.3003, 0.615, 0.1634], ["V", "1a", 0.5125, 0.5452, 0.4997], ["V", "1a", 0.7368, 0.982, 0.823], ["V", "1a", 0.7404, 0.4801, 0.8254], ["V", "1a", 0.809, 0.1086, 0.1708], ["V", "1a", 0.8767, 0.7626, 0.6609], ["O", "1a", -0.0118, 0.4679, 0.2443], ["O", "1a", -0.0154, -0.0174, 0.2539], ["O", "1a", 0.037, 0.0937, 0.7413], ["O", "1a", 0.0512, 0.6425, 0.748], ["O", "1a", 0.1237, 0.257, 0.0846], ["O", "1a", 0.1701, 0.898, 0.5759], ["O", "1a", 0.1271, 0.7542, 0.0785], ["O", "1a", 0.1963, 0.4076, 0.5712], ["O", "1a", 0.3151, 0.6554, 0.4159], ["O", "1a", 0.3292, 0.2052, 0.4211], ["O", "1a", 0.4174, 0.3285, 0.9027], ["O", "1a", 0.4319, 0.8536, 0.9024], ["O", "1a", 0.4532, 0.462, 0.2473], ["O", "1a", 0.4766, -0.0414, 0.2396], ["O", "1a", 0.5598, 0.1225, 0.7518], ["O", "1a", 0.5876, 0.6295, 0.745], ["O", "1a", 0.6103, 0.2266, 0.0995], ["O", "1a", 0.6219, 0.7531, 0.0816], ["O", "1a", 0.7028, 0.8886, 0.5728], ["O", "1a", 0.7157, 0.4333, 0.5786], ["O", "1a", 0.8366, 0.683, 0.4311], ["O", "1a", 0.9088, 0.3418, 0.9041], ["O", "1a", 0.8636, 0.1947, 0.4176], ["O", "1a", 0.9183, 0.8431, 0.8902]], "relaxed_in": "r²SCAN+U (U = 1 eV on V)", "starting_structure": "a calculated one from the Materials Project"}, "values": {"refractive_index_at_long_wavelengths": 2.31, "electronic_permittivity": 5.33, "refractive_index_at_589_nm": 1.96, "refractive_index_at_589_nm_by_polarisation": {"at 3° from a": 0.89, "at 42° from b": 2.31, "at 22° from c": 2.66}, "birefringence_at_long_wavelengths": 0.206, "birefringence_at_589_nm": 1.771, "abbe_number": null, "onset_of_direct_absorption_at_1_per_μm_eV": 1.7, "onset_above_band_gap_eV": 0.05, "onset_of_direct_absorption_at_10_per_μm_eV": 1.94, "direct_absorption_at_589_nm_per_μm": 17, "efficiency_of_an_ideal_solar_cell_0.5_μm_thick_by_direct_absorption_percent": 27.6}, "ground_state": {"method": "r²SCAN+U", "program": "dft", "energy_above_hull_meV_per_atom": 81, "magnetic_order": "antiferromagnetic"}, "notes_on_the_results": {"notes": ["Every transition is moved up by 0.78 eV, which makes the least direct gap 1.70 eV, as in HSE06. The band gap in HSE06 is 1.65 eV, and without phonons nothing is absorbed between the two.", "The transition across r²SCAN+U's least direct gap is weak: its Kane energy 2|p|²/m is 0.05 eV, as a mean over polarisations. That is summed over the 2 transitions within about 0.03 eV of the lowest. No transition at that point up to 3.0 eV higher has a mean Kane energy of 1 eV.", "Some polarisation reaches 1 per μm at 1.70 eV, and at 1.79 eV all of them do, a spread of 0.09 eV. The first polarisation lies at 34° from c and the last at 28° from b, 89° apart.", "Up to 9 eV, the mean ε₂, smoothed by 0.1 eV, has peaks of 3.9 at 2.0 eV, 2.3 at 2.6 eV, 1.4 at 3.9 eV and 6.4 at 8.0 eV.", "Light of 589 nm lies above the direct gap, so the index there is the real part of a complex one, which we haven't tested and which can change fast with the wavelength. The mean index doesn't rise from 656 nm to 486, where it is 2.69 and 2.14, so it has no Abbe number.", "The mean indices, the absorption, its onsets and the efficiency are from n and k averaged over the three principal polarisations, whose permittivities are the eigenvalues of the complex tensor. The electronic permittivity is the mean of those eigenvalues in the static limit, and so needn't be the mean index squared. At 589 nm the three polarisations have indices of 0.89, 2.34 and 2.64, and coefficients 4πk/λ of 35, 1.9 and 15 per μm. The principal polarisations aren't all linear here, so their indices differ from those of linear ones, which give the birefringence. The onsets that are given for single polarisations are for linear ones, which needn't be these. Where the polarisations differ much, a real film or powder can be far from their mean, depending on its grains' size and orientation. Strong transitions at lower photon energies push at least one polarisation's ε₁ near or below zero there. Local fields and those transitions' lifetimes would move and weaken that resonance, so the values at this wavelength are only rough.", "Sunlight (AM1.5G) offers 23.9 mA/cm² above the band gap of 1.65 eV, of which a film 500 nm thick on a mirror, with no reflection at its front, absorbs 22.1. With only the radiative loss of a perfect absorber with that gap, a film's efficiency would be 27.6%.", "The remaining notes are on the crystal's structure and ground state.", "The crystal's relaxation moved far from the starting structure."]}, "run_times": {"this_property": ["HSE06 single point with band energies (86 atoms, 6 k-points, bands at 2 k-points, spin-polarised): 7.5 min on 32 vCPUs (Intel Xeon).", "r²SCAN+U single point with independent-particle optics (86 atoms, 64 k-points, 717 bands, k·p interpolation between the k-points, spin-polarised): 9.2 min on 32 vCPUs (AMD EPYC).", "r²SCAN+U single point with independent-particle optics (86 atoms, 64 k-points, 1 k-point for the optics, 224 empty bands, spin-polarised): 59 min on 32 vCPUs (Intel Xeon).", "Together these used 40 vCPU-hours."]}}